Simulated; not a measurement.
{"formula": "V2CoIr", "space_group": "P4/mmm", "property": "Bader charges", "method": {"name": "r²SCAN, with Bader's analysis of the density", "program": "our DFT code", "known_error": "In our tests on over 100 crystals, our DFT code's and VASP's mean charges of an element differed by 0.01 e in the median, and by about 0.3 e at most, in perchlorates, where our DFT code's match a calculation with all the electrons."}, "notes": ["A Bader charge is not an oxidation state: in a salt it's usually smaller, and in an alloy it also counts how the atoms share the space.", "Our own script averages the atoms' charges, and gives any maximum of the density on a bond between two like atoms of a non-metal or metalloid to those atoms.", "Electrons between the atoms, as in an electride, count as an atom's unless the density has a maximum there.", "The values leave out spin–orbit coupling.", "The remaining notes are on the crystal's structure and ground state.", "r²SCAN puts the magnetic metals Cr, Fe and Co too low in energy beside many of their compounds, so one that has been made can seem unstable, most of all where that element is among its competing phases.", "r²SCAN can give a metal moments that are too large, or that the real one lacks, and can choose the wrong order."], "structure": {"cell": {"a": 3.775, "c": 3.563}, "sites": [["V", "2e", 0, 0.5, 0.5], ["Co", "1a", 0, 0, 0], ["Ir", "1c", 0.5, 0.5, 0]], "relaxed_in": "r²SCAN", "starting_structure": "a calculated one from the Alexandria database"}, "values": {"mean_charges_e": {"V": 1.02, "Co": -0.44, "Ir": -1.6}, "mean_basin_volumes_Å3": {"V": 9.6, "Co": 12.4, "Ir": 19.3}}, "ground_state": {"method": "r²SCAN", "program": "our DFT code", "energy_above_hull_meV_per_atom": 119, "magnetic_order": "antiferromagnetic"}, "run_times": {"this_property": ["Our DFT code, r²SCAN single point with Bader charges (8 atoms, 2,028 k-points, spin-polarised): 44 s on 16 vCPUs (Intel Xeon)."]}}